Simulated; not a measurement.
{"formula": "Sb2S3", "space_group": "C2/m", "property": "point defect", "of": {"defect": "Te on Sb's site", "site": ["Sb", "4i", 0.1284, 0, 0.4894]}, "method": {"name": "HSE06 supercell at one k-point, with the atoms held where r²SCAN+rVV10 left them after a search in PBEsol, and corrected for its size", "program": "VASP 6.6.1, with our DFT code for the band gap and the permittivities, and pydefect 0.10.1 for the correction"}, "notes": ["Only the nearest neighbours are listed, so longer bonds may be left out.", "The remaining notes are on the crystal's structure and ground state.", "The gap in r²SCAN+rVV10 is typically 20 to 30% too narrow, by our tests."], "caution": "Some of these results are doubtful; see the notes after them.", "structure": {"cell": {"a": 13.762, "b": 3.805, "c": 11.176, "beta": 80.95}, "sites": [["Sb", "4i", 0.1284, 0, 0.4894], ["Sb", "4i", 0.2847, 0, 0.8319], ["S", "4i", 0.1342, 0, 1.0729], ["S", "4i", 0.2925, 0, 0.3682], ["S", "4i", 0.4263, 0, 0.6556]], "relaxed_in": "r²SCAN+rVV10", "starting_structure": "a guess, made by putting other elements into a known structure and scaling its cell"}, "values": {"host_band_gap_eV": 1.61, "stable_charges": [1, -1], "transition_levels": [{"charges": "+1/-1", "above_valence_band_eV": 1.09, "below_conduction_band_eV": 0.52}]}, "ground_state": {"method": "r²SCAN+rVV10", "program": "our DFT code", "energy_above_hull_meV_per_atom": 50, "magnetic_order": "none"}, "notes_on_the_results": {"notes": ["Charges from +1 to −1 were calculated, in a supercell of 50 atoms whose images lie 11.2 Å apart. There, at one mean-value k-point, away from Γ, VASP relaxed ten defect structures with PBEsol, and then, with r²SCAN+rVV10, the best at each charge that the defect held. A relaxation stops, often at its first step in the second functional, once it is predicted to gain under 4 meV more in the first or 8 meV in the second, and that gain is counted. One that runs out of steps may have up to 50 meV left. The size correction (after Kumagai and Oba) uses a static permittivity of 9 to 70 by axis. Of two sites it is on the one that is lowest at a charge of +1, by 0.02 eV in PBEsol. Its other charges were started only there, and on another site its levels may differ.", "VASP then ran HSE06 on three of the defect's structures and on the perfect cell, with the atoms held. Those are the states that were stable in r²SCAN or might become so, and the hybrid hasn't tested any other charge. The valence-band top is the perfect cell's highest level, moved by r²SCAN's step from its k-point to the true top, and the gap of 1.6 eV is HSE06's by our DFT code. These values leave out spin–orbit coupling, which narrows the ground state's gap by 0.04 eV.", "As the Fermi level rises through the gap, the defect's charge goes from +1 to −1. (+1/−1) lies 1.09 eV above the valence-band top and 0.52 eV below the conduction-band bottom. It takes more than one electron at once (negative U), and there the charge 0 lies 0.22 eV higher.", "Counting from the valence-band top, the study from r²SCAN+rVV10's energies, in the same gap, has (+1/−1) at 1.02 eV.", "At a charge of +1, it has 5 S at 2.36 to 2.80 Å, where Sb had 5 S at 2.44 to 2.81 Å. At a charge of −1, it has 4 S at 2.54 to 2.84 Å, where Sb had 5 S at 2.44 to 2.81 Å (of which 1 S is now 3.18 Å away).", "The remaining notes are on the crystal's structure and ground state.", "The crystal's relaxation moved far from the starting structure.", "Started from a learned potential's guess instead, DFT relaxes the crystal into another form, with space group C2/m and 26.08 Å³ per atom, which is 12 meV per atom lower.", "The crystal lies 50 meV per atom above another structure of this formula, one from the Materials Project in space group Pnma."], "on_the_method": {"known_error": "Twenty donors' levels were 0.13 eV from measured ones on average, but the eight deeper than 0.1 eV were 0.3 off and the worst 1.2."}}, "run_times": {"this_property": ["Our DFT code, r²SCAN single point, 2 runs (10 atoms): 7 s (36 k-points) and 14 s (144 k-points) on 4 vCPUs (AMD EPYC).", "Our DFT code, r²SCAN single point with band energies (10 atoms, 36 k-points, bands at 98 k-points): 6 s on 16 vCPUs (AMD EPYC).", "Our DFT code, r²SCAN single point with band energies, 2 runs (10 atoms, 36 k-points): 9 s (bands at 15 k-points) and 12 s (bands at 31 k-points) on 4 vCPUs (AMD EPYC).", "Our DFT code, HSE06 single point with band energies (10 atoms, 60 k-points, bands at 3 k-points): 2.5 min on 16 vCPUs (AMD EPYC).", "Our DFT code, r²SCAN single point with band energies (10 atoms, 96 k-points, bands at 4 k-points): 12 s on 4 vCPUs (Intel Xeon).", "Our DFT code, r²SCAN DFPT Γ-point phonons, permittivity and Born charges with their ground state (10 atoms, 96 k-points, further k-points of its own for the field's response): 47 s on 16 vCPUs (AMD EPYC).", "Our DFT code, r²SCAN DFPT Γ-point phonons with their ground state (10 atoms, 405 k-points): 82 s on 16 vCPUs (AMD EPYC).", "pydefect, finite-size charge corrections, 11 runs: 2 to 3 s each on 4 vCPUs (AMD EPYC), summing to 29 s.", "Its runs, timed or not, include those on the perfect crystal, and the semilocal search for the defect's structures."]}}